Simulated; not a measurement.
{"formula": "Y4MgAu", "space_group": "F-43m", "property": "relaxed structure and formation energy", "method": {"name": "r²SCAN", "program": "our DFT code", "known_error": "On alloys and other crystals with few anions or none in our tests, it missed measured formation enthalpies by 0.05 eV per atom and volumes by 1.5% on average. Its competing phases and elements may have used any of our builds. Put on one zero, their energies agreed within 0.13 meV per atom in nine of ten, but about one magnetic run in fifty ended in another state."}, "notes": ["A learned potential took the relaxation's first steps, and DFT finished it. No distortion of lower symmetry was looked for, except any that an order of spins or orbitals brings, so the crystal may be unstable against one.", "The values with spin–orbit coupling rest on a further run, with no atom moved and the spins started along c. All the others leave it out. In our tests on six compounds, our DFT code and VASP differed by 0.01 eV per atom on average in the coupling's effect on the formation energy.", "The hull is built from a list of measured and predicted phases of these elements, in the same method. Most of those were relaxed by a learned potential and then loosely by DFT, which in a few left the potential's cell as it was.", "In our tests the cohesive energies of 22 transition metals missed by 0.4 eV per atom on average, and a compound carries its elements' errors in proportion.", "The states at the Fermi level are averaged over about 0.1 eV.", "A label such as Y1 counts that element's sites, in the structure's order.", "The formation energy is relative to hcp Y (ferromagnetic in r²SCAN, unlike the real metal; the moments lower that metal by about 40 meV per Y atom), hcp Mg and fcc Au.", "Our list of phases has no other structure of this formula, so none was compared."], "caution": "Some of these results are doubtful; see the notes after them.", "structure": {"cell": {"a": 14.021}, "sites": [["Y", "16e", 0.1026, 0.1026, 0.1026], ["Y", "24f", 0.3157, 0, 0], ["Y", "24g", 0.5611, 0.25, 0.25], ["Mg", "16e", 0.3294, 0.3294, 0.3294], ["Au", "16e", 0.894, 0.894, 0.894]], "relaxed_in": "r²SCAN", "before_relaxation": {"source": "a calculated one from the Alexandria database", "space_group": "F-43m", "cell": {"a": 14.012}, "sites": [["Y", "16e", 0.1044, 0.1044, 0.1044], ["Y", "24f", 0.3167, 0, 0], ["Y", "24g", 0.5608, 0.25, 0.25], ["Mg", "16e", 0.3303, 0.3303, 0.3303], ["Au", "16e", 0.8946, 0.8946, 0.8946]]}}, "values": {"formation_energy_eV_per_atom": -0.381, "energy_above_hull_meV_per_atom": 11, "cohesive_energy_eV_per_atom": 3.98, "band_gap_eV": 0.0, "states_at_fermi_level_per_eV_per_atom": 1.07, "unenhanced_sommerfeld_coefficient_mJ_per_K2_per_mol_of_atoms": 2.53, "density_g_per_cm3": 5.56, "volume_Å3_per_atom": 28.71, "magnetic_order": "ferromagnetic", "kind_of_order_is_decided_in_this_method": false, "net_moment_μB_per_formula_unit": 0.37, "formation_energy_with_spin_orbit_eV_per_atom": -0.402, "band_gap_with_spin_orbit_eV": 0.0, "states_at_fermi_level_with_spin_orbit_per_eV_per_atom": 1.07, "dimensions_of_bonding": 3, "is_polar": false, "nearest_neighbours_Å": {"Y–Au": 2.92, "Mg–Mg": 3.15, "Y–Mg": 3.39}, "neighbours": {"Y1": "3 Au at 2.93 Å, 3 Mg at 3.45 Å and 6 Y (3 at 3.61 and 3 at 3.72 Å)", "Y2": "2 Mg at 3.39 Å, 2 Au at 3.61 Å and 10 Y (2 at 3.61, 4 at 3.66 and 4 at 3.72 Å)", "Y3": "2 Au at 2.92 Å (155° apart), 2 Mg at 3.61 Å and 10 Y (6 at 3.72 and 4 at 3.75 Å)", "Mg": "3 Mg at 3.15 Å and 9 Y (3 at 3.39, 3 at 3.45 and 3 at 3.61 Å) [icosahedron]", "Au": "9 Y (3 at 2.92, 3 at 2.93 and 3 at 3.61 Å)"}, "lowest_mixture_of_other_formulas": [{"formula": "Y2Au", "space_group": "Pnma", "share_of_atoms": 0.5, "formation_energy_eV_per_atom": -0.709, "structure_is_from": "the Materials Project"}, {"formula": "YMg", "space_group": "Pm-3m", "share_of_atoms": 0.333, "formation_energy_eV_per_atom": -0.112, "structure_is_from": "the Materials Project"}, {"formula": "Y", "share_of_atoms": 0.167}], "energy_above_that_mixture_meV_per_atom": 11}, "notes_on_the_results": {"notes": ["The relaxed crystal is itself among the listed phases, one from Alexandria.", "The magnetic order is undecided, since the lowest states are too close to rank with confidence. DFT often gives a metal weak moments that the real one lacks, so this one's may not be real."]}, "run_times": {"relaxation_and_ground_state": ["The learned potential PET-MAD, first guess at the structure, which DFT may not use (24 atoms): 17 s on 4 vCPUs (AMD EPYC).", "Our DFT code, r²SCAN single point, 3 runs (24 atoms): from 37 s (4×4×4 k-mesh, light settings) to 90 s (16 k-points, spin-polarised) on 4 vCPUs (Intel Xeon), summing to 2.8 min.", "Our DFT code, r²SCAN single point, 8 runs (spin-polarised): from 52 s (24 atoms, 4×4×4 k-mesh, light settings) to 6.1 min (48 atoms, 32 k-points, light settings) on 16 vCPUs, summing to 22 min.", "Our DFT code, r²SCAN relaxation (24 atoms, 4×4×4 k-mesh, spin-polarised, 4 steps): 78 s on 16 vCPUs (Intel Xeon).", "Our DFT code, r²SCAN single point with band energies, 3 runs (24 atoms, 5×5×5 k-mesh, spin-polarised): from 2.5 min (bands at 18 k-points) to 2.9 min (bands at 32 k-points) on 16 vCPUs (Intel Xeon), summing to 7.9 min.", "Our DFT code, r²SCAN single point with density of states (24 atoms, 3×3×3 k-mesh, 6×6×6 k-mesh for the density of states, spin-polarised): 21 s on 16 vCPUs (AMD EPYC).", "Our DFT code, r²SCAN+SOC single point with density of states (24 atoms, 3×3×3 k-mesh, 6×6×6 k-mesh for the density of states): 5.0 min on 16 vCPUs (Intel Xeon).", "Together these used 9.8 vCPU-hours."]}}